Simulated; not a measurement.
{"formula": "Co2PaUO8", "space_group": "I-4m2", "property": "band gap", "method": {"name": "HSE06, without phonons or spin–orbit coupling, but for the values that name the coupling", "program": "dft", "known_error": "In our tests on 44 magnetic insulators of 3d metals, HSE06 missed the measured gap, mostly an edge of absorption, by 0.7 eV on average, and was usually too wide."}, "notes": ["The least direct gap is taken within one spin.", "HSE06's band edges were sought on its k-mesh, at points where the ground state's bands lie at or near their edges, and where its own levels pointed to a narrower gap. So a place that symmetry doesn't fix is usually taken from those bands, and is only rough.", "That is with the moments along c, and is only an estimate, since a magnet's band edges may be other states in the two methods.", "Coordinates of k are in the reciprocal axes of the conventional cell.", "The remaining notes are on the crystal's structure and ground state.", "Few compounds of Pa have been made, so a missing competing phase is likelier than usual.", "r²SCAN+U can choose the wrong magnetic order, or give one to a crystal that really has none."], "values": {"band_gap_eV": 2.09, "gap_type": "between opposite spins", "valence_top_at": "zone-boundary point k = (0.5, 0.5, 0.5)", "conduction_bottom_at": "zone-boundary point k = (0, 0, 1)", "least_direct_gap_eV": 2.48, "least_direct_gap_at": "near k = (0.73, 0, 0)", "band_gap_with_spin_orbit_eV": 2.0, "sizes_of_the_largest_moments_within_atomic_spheres_μB": {"Co": 2.92, "O": 0.16, "U": 0.11}}, "structure": {"cell": {"a": 6.794, "c": 6.834}, "sites": [["Co", "2a", 0, 0, 0], ["Co", "2c", 0, 0.5, 0.25], ["Pa", "2b", 0, 0, 0.5], ["U", "2d", 0, 0.5, 0.75], ["O", "8i", 0.2005, 0, 0.2021], ["O", "8i", 0.3121, 0, 0.5562]], "relaxed_in": "r²SCAN+U (U = 2.3 eV on Co and 1 eV on uranium)", "starting_structure": "a calculated one from the Alexandria database"}, "ground_state": {"method": "r²SCAN+U", "program": "dft", "energy_above_hull_meV_per_atom": 101, "band_gap_eV": 1.09, "band_gap_with_spin_orbit_eV": 1.01, "magnetic_order": "ferrimagnetic"}, "notes_on_the_results": {"notes": ["The valence top is in the majority spin, and the conduction bottom in the other.", "The gap with spin–orbit coupling is HSE06's, less the 0.09 eV that the coupling takes from the gap in r²SCAN+U on this structure."]}, "run_times": {"this_property": ["HSE06 single point with band energies (12 atoms, 45 k-points, bands at 6 k-points, spin-polarised): 10 min on 16 vCPUs (Intel Xeon)."]}}